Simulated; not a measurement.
{"formula": "Sr2NiPd3Sn4", "space_group": "P-4m2", "property": "plasma frequency and Fermi velocity", "method": {"name": "r²SCAN", "program": "The DFT code and BoltzTraP2 26.3.1", "known_error": "In our tests on 28 metals, its plasma frequencies missed the measured ones by 13% in the median and were mostly too high, most of all in the magnets Fe and FeSn, at 1.7 and 2.6 times the measured."}, "notes": ["BoltzTraP2 interpolated the bands from 594 irreducible k-points. The sums over the Fermi surface are at 300 K, without spin–orbit coupling. The plasma frequency is Drude's, unscreened. All electrons are taken to have one mean free path λ, which isn't calculated. Correlations that make electrons heavier are left out."], "values": {"plasma_frequency_eV": 4.81, "rms_fermi_velocity_1e5_m_per_s": 6.53, "resistivity_times_mean_free_path_1e-16_ohm_m2": 14.2, "lowest_plasma_frequency_eV": 3.18, "highest_plasma_frequency_eV": 5.45, "resistivity_times_mean_free_path_along_best_axis_1e-16_ohm_m2": 10.9, "resistivity_times_mean_free_path_along_worst_axis_1e-16_ohm_m2": 35.8}, "structure": {"cell": {"a": 4.581, "c": 10.838}, "sites": [["Sr", "2g", 0, 0.5, 0.2426], ["Ni", "1a", 0, 0, 0], ["Pd", "1b", 0.5, 0.5, 0], ["Pd", "2g", 0, 0.5, 0.6355], ["Sn", "1c", 0.5, 0.5, 0.5], ["Sn", "1d", 0, 0, 0.5], ["Sn", "2g", 0, 0.5, 0.8841]], "relaxed_in": "r²SCAN", "starting_structure": "a calculated one from the Alexandria database"}, "ground_state": {"method": "r²SCAN", "program": "dft", "energy_above_hull_meV_per_atom": 18, "magnetic_order": "none"}, "notes_on_the_results": {"notes": ["The plasma frequency is 5.45 eV in the ab plane and 3.18 along c, with a root mean square of 4.81. On their own k-mesh, these sums have 0.47 states per eV and atom at the Fermi level.", "The resistivity times λ is 10.9 × 10⁻¹⁶ Ω m² in the ab plane and 35.8 along c, with a harmonic mean of 14.2."]}, "run_times": {"this_property": ["r²SCAN single point with band energies (10 atoms, 196 k-points, bands at 40 k-points): 32 s on 4 vCPUs (AMD EPYC).", "r²SCAN single point with band energies, 6 runs (10 atoms, 196 k-points): from 18 s (bands at 105 k-points) to 51 s (bands at 320 k-points) on 16 vCPUs (AMD EPYC), summing to 3.5 min.", "BoltzTraP2, band interpolation and Boltzmann transport, 4 runs (10 atoms): from 6 s (7 bands, 40 irreducible k-points) to 9 s (8 bands, 594 irreducible k-points) on 4 vCPUs (AMD EPYC), summing to 28 s.", "Together these used 61 vCPU-minutes."]}}